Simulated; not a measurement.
{"step": "Ti(C2H5)F3* → Ti(C2H4)F3* + H*", "face": "γ-TiAl(110)", "about": "Part of a network of reactions for the thermal atomic layer deposition of TiAl on itself. The slab was cut from the crystal at rev-vdW-DF2's lattice (a = 2.808, c = 4.064 Å), and is 8.4 Å thick, with its lowest 57% of atoms held and Al outermost. Its indices are those of the usual four-atom cell, whose a is √2 times that one. In rev-vdW-DF2 it had the lowest surface energy, by only 1 to 3%, of 8 endings of 5 low-index faces that aren't polar, each in its smallest cell, at chemical potentials midway between those of the film's equilibria with its two neighbouring solids. In rev-vdW-DF2's tests of this slab with Cl, CO and an adatom, a finer k-mesh than the energies' moved an energy of adsorption by up to 0.02 eV (1.3%), a wider cell (where the site was the same) by 0.02 eV (1.4%), and more held layers by 0.09 eV (6.0%), where the percentages are of those energies' mean size. The film is taken to be this form of the crystal, though it may grow in another, or be amorphous. The clean slab has no moment in rev-vdW-DF2, but r²SCAN+rVV10 has a magnetic state that is 5 meV an atom lower, which isn't used.", "method": "Plane-wave PAW DFT in our DFT code. rev-vdW-DF2 made the structures and vibrations, from starts that learned potentials proposed, and r²SCAN+rVV10, optB88-vdW and RPBE are single points on those structures. optB88-vdW is close kin to rev-vdW-DF2, so their agreement shows little, and RPBE has no dispersion, so it binds large fragments too weakly. A star marks what is adsorbed. Each fragment is alone in its cell on a clean face, where a film that grows is crowded and rough. Energies are electronic, with no zero-point energy unless they say so. The slab is Al48Ti36, with its lowest 48 atoms held, in a cell of 1.37 nm² by 25 Å, with a dipole correction. Its k-mesh is 2×2 shifted for structures and 3×3 for energies, which are extrapolated from a Gaussian smearing of 0.2 eV. Each energy had a search for lower electronic states. rev-vdW-DF2's also tested for a magnet, and the other methods have spin only where it found one. Wavenumbers are with the slab held still, so by the reduced mass the stretch of a bond to one of its atoms is too low, by up to about half where that atom is much the lighter. Reactants and products are each at their lowest found, and apart, from runs that aren't among those timed here. Atoms count as bonded within 1.22 times the sum of their covalent radii plus 0.1 Å, and hollows of different stacking aren't told apart.", "search": "The learned potential PET-MAD began 18 scans and 40 guesses with the bonds half made, and refined the lowest, which it also tried at 24 other places. Another learned potential climbed from 32 copies of the lowest tops. DFT tried 2 of the lowest paths, and a lower one may exist. Moves between sites and conformers are taken to be faster than the step. One calculator jumped between all these structures, which is the likely cause of any warning on its trajectory's energy.", "known_errors": ["Against 15 barriers of small molecules on Ru, Rh, Ir and NiAl, derived from measurements (three are those of functionals that match molecular beams, one of them RPBE), the mean absolute error was 0.41 eV (46% of the mean size) in rev-vdW-DF2, 0.50 (55%) in r²SCAN+rVV10, 0.35 (39%) in optB88-vdW and 0.16 (18%) in RPBE. On average rev-vdW-DF2 put the 7 from the gas 0.56 eV (77%) too low, the 5 splittings on the surface 0.29 eV (31%) too low and the 3 recombinations 0.28 eV (22%) too high. In rev-vdW-DF2, 29 differences between them of over 0.2 eV (0.87 on average) were 58% off, and 86% had the right sign. So rev-vdW-DF2 missed our pass mark (0.2 eV and 25%, with differences under 50% off and 85% right in sign). RPBE met it. Trends between faces are barely tested. No measured case had a halogen, a precursor or a large ligand, or was on Mo or a silicide.", "In all 26 whole reactions that were checked against tabulated enthalpies (of metal halides, carbonyls and RuO₄), all four methods put the way from the gaseous precursor to the film too far uphill, by a mean 1.6 to 1.9 eV a molecule (47% to 57% of the mean size). Their spread doesn't show this error, and how it's shared among the steps is unknown.", "A random 162 steps were searched again on PET-MAD alone, about three times as hard and from another seed. In rev-vdW-DF2 its top was over 0.1 eV lower (about 14% of a typical barrier) in 24, and that much higher in 11. Only 10 of the lower ones were converged saddles that lead to the products, and those were at most 0.5 eV lower.", "As a test of the program alone, VASP made r²SCAN+rVV10 single points on the same structures for 1099 steps of smaller fragments without spin. Its barriers differed from our DFT code's by a mean 0.004 eV (0.6% of their mean size), and by at most 0.03."], "outcome": "The top is a saddle that was converged on DFT's forces, with a negative curvature along its mode. DFT relaxations from its two sides gave the structures before and after it. Those could stop at 0.05 eV/Å, so either may be a shelf and no true minimum.", "top_above_the_reactants_eV": {"rev-vdW-DF2": 0.74, "r²SCAN+rVV10": 0.8, "optB88-vdW": 0.74, "RPBE": 0.71, "range": "0.09 eV, 12% of their mean size (0.06 eV without RPBE)"}, "reaction_energy_eV": {"rev-vdW-DF2": 0.18, "r²SCAN+rVV10": 0.26, "optB88-vdW": 0.19, "RPBE": 0.4, "range": "0.22 eV, 85% of their mean size (0.08 eV without RPBE)", "signs": "agree"}, "rates": {"about": "By transition-state theory, at kT/h over the highest in free energy of the top and the two sides, with no tunnelling, diffusion or count of equivalent paths. Where two fragments meet, a constant is per site, and is to be multiplied by both coverages. The adsorbate's atoms vibrate harmonically on a rigid slab, with imaginary modes and those under 50 cm⁻¹ raised to that, which understates the entropy of what is loosely bound.", "°C": [200, 300, 400], "forward": {"rev-vdW-DF2_zero_point_change_to_the_top_eV": -0.12, "rev-vdW-DF2_prefactor_over_the_top_at_300_°C_per_s": "8.7e+12", "log10_rate_constant_per_s": {"rev-vdW-DF2": [6.3, 7.5, 8.4], "r²SCAN+rVV10": [5.7, 7.0, 7.9], "optB88-vdW": [6.4, 7.6, 8.4], "RPBE": [6.7, 7.8, 8.6], "range": [1.0, 0.8, 0.7], "range_without_RPBE": [0.7, 0.6, 0.5]}}, "backward": {"rev-vdW-DF2_zero_point_change_to_the_top_eV": 0.03, "rev-vdW-DF2_prefactor_over_the_top_at_300_°C_per_s": "3.0e+13", "log10_rate_constant_per_s": {"rev-vdW-DF2": [7.1, 8.3, 9.1], "r²SCAN+rVV10": [7.3, 8.4, 9.2], "optB88-vdW": [7.3, 8.4, 9.2], "RPBE": [9.8, 10.5, 11.0], "range": [2.7, 2.2, 1.9], "range_without_RPBE": [0.2, 0.1, 0.1]}}}, "in_rev-vdW-DF2": {"apart": {"Ti(C2H5)F3*": "Ti to 4 Al and 1 Ti; C to 1 Al; F to 1 Al (×3)", "Ti(C2H4)F3*": "Ti to 4 Al and 1 Ti; C to 1 Al (×2); F to 1 Al (×3)", "H*": "H to 1 Al and 2 Ti"}, "along_the_path": {"before": {"eV_against_the_top_on_the_structures_mesh": -0.1, "parting_C5–H6_Å": 1.21, "bonded": "Ti to 4 Al and 1 Ti; F to 1 Al (×3)"}, "top": {"eV_against_the_top_on_the_structures_mesh": 0.0, "parting_C5–H6_Å": 1.56, "bonded": "Ti to 4 Al and 1 Ti; H to 1 Al; F to 1 Al (×3)"}, "after": {"eV_against_the_top_on_the_structures_mesh": -0.11, "parting_C5–H6_Å": 2.24, "bonded": "Ti to 4 Al and 1 Ti; H to 1 Al; F to 1 Al (×3)"}}, "at_the_top": {"bonds_to_the_slab_Å": {"Ti1–Ti(s)": [2.79], "Ti1–Al(s)": [2.85, 2.86, 2.87, 2.88], "H6–Al(s)": [1.94], "F9–Al(s)": [1.83], "F10–Al(s)": [1.83], "F11–Al(s)": [1.84]}, "own_bonds_Å": {"Ti1–C2": 2.28, "Ti1–C5": 2.49, "C2–C5": 1.4, "Ti1–H6": 1.85, "Ti1–F9": 2.05, "Ti1–F10": 2.07, "Ti1–F11": 2.03}, "bader_charge_e": "not given, as its basins were doubtful", "work_function_eV": {"clean": 4.29, "with_it": 4.25}, "d_band_centre_of_the_bonded_atoms_when_clean_eV": 1.13, "largest_move_of_a_slab_atom_Å": 0.18, "wavenumbers_cm-1": "543i 85 100 118 140 150 165 177 193 213 307 325 356 389 397 423 428 452 504 741 804 840 1066 1117 1212 1247 1406 1446 1500 3018 3059 3098 3153", "structure_Å": "Ti1 0.00 0.00 1.52; C2 -0.16 0.26 3.79; H3 0.86 0.55 4.04; H4 -0.49 -0.72 4.12; C5 -1.10 1.22 3.39; H6 -1.32 1.25 1.85; H7 -2.16 1.02 3.53; H8 -0.83 2.28 3.41; F9 1.48 1.38 1.83; F10 1.52 -1.35 1.92; F11 -1.51 -1.32 1.88; Ti(s) 0.04 -0.02 -1.27; Al(s) -2.04 -1.45 0.13; Al(s) 2.05 -1.47 0.17; Al(s) -2.01 1.39 0.04; Al(s) 2.08 1.41 0.11"}}, "run_times": ["a search for a fragment's poses with the learned potential PET-MAD (95 atoms): 689 s on 16 vCPUs (AMD EPYC).", "a search for a step's saddles with the learned potential PET-MAD (95 atoms): 1,102 s on 16 vCPUs (AMD EPYC).", "rev-vdW-DF2 search for a saddle and its ends in our DFT code, with the learned potential PET-MAD choosing the steps (95 atoms): 584 s on 16 vCPUs (Intel Xeon).", "rev-vdW-DF2 relaxation of a slab in our DFT code (84 atoms): 24 s on 16 vCPUs (AMD EPYC).", "rev-vdW-DF2 single point on a slab in our DFT code, with a search for lower electronic states, 3 runs (84 to 95 atoms): 22 to 563 s each on 16 vCPUs (AMD EPYC, Intel Xeon).", "r²SCAN+rVV10 single point on a slab in our DFT code, with a search for lower electronic states, 2 runs (84 to 95 atoms): 85 to 142 s each on 16 vCPUs (AMD EPYC).", "optB88-vdW single point on a slab in our DFT code, with a search for lower electronic states, 2 runs (84 to 95 atoms): 35 to 50 s each on 16 vCPUs (AMD EPYC).", "RPBE single point on a slab in our DFT code, with a search for lower electronic states, 2 runs (84 to 95 atoms): 26 to 79 s each on 16 vCPUs (AMD EPYC, Intel Xeon).", "searches for saddles and their ends with a learned potential, and not DFT (95 atoms): 34 s on one shared H100.", "rev-vdW-DF2 force constants of an adsorbate by finite differences in our DFT code, 2 runs (95 atoms): 402 to 1,103 s each on 16 vCPUs (AMD EPYC, Intel Xeon)."]}